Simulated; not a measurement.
{"formula": "LaHfCo", "space_group": "P4/nmm", "property": "magnetic ground state among collinear orders", "method": {"name": "r²SCAN", "program": "dft", "known_error": "On metals of V to Ni other than oxides and halides in our tests, it told rightly whether a magnet has a net moment or is an antiferromagnet in 82 of 96, made strong magnets' net moments 14% too large on average, and gave moments to 13 of 22 that have no magnetic order. Its competing phases and elements may have used any of our builds. Put on one zero, their energies agreed within 0.13 meV per atom in nine of ten, but about one magnetic run in fifty ended in another state."}, "notes": ["The values leave out spin–orbit coupling.", "r²SCAN puts the magnetic metals Cr, Fe and Co too low in energy beside many of their compounds, so one that has been made can seem unstable, most of all where that element is among its competing phases."], "structure": {"origin_choice": 2, "cell": {"a": 4.56, "c": 6.275}, "sites": [["La", "2c", 0.25, 0.25, 0.3947], ["Hf", "2a", 0.75, 0.25, 0], ["Co", "2c", 0.25, 0.25, 0.8009]], "relaxed_in": "r²SCAN", "starting_structure": "a calculated one from the Alexandria database"}, "values": {"magnetic_order": "none", "kind_of_order_is_decided_in_this_method": true, "net_moment_μB_per_formula_unit": 0.0}, "ground_state": {"method": "r²SCAN", "program": "dft", "energy_above_hull_meV_per_atom": 142}, "notes_on_the_results": {"notes": ["No lower state came from starting with parallel or opposed spins."]}}